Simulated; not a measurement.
{"formula": "Zr4Ru3Cu", "space_group": "Pmmm", "property": "Bader charges", "method": {"name": "r²SCAN, with Bader's analysis of the density", "program": "our DFT code", "known_error": "In our tests on over 100 crystals, our DFT code's and VASP's mean charges of an element differed by 0.01 e in the median, and by about 0.3 e at most, in perchlorates, where our DFT code's match a calculation with all the electrons."}, "notes": ["Sites are numbered by element in the order of the structure's list, and are given only where an element's atoms differ by 0.05 e or more.", "A Bader charge is not an oxidation state: in a salt it's usually smaller, and in an alloy it also counts how the atoms share the space.", "Our own script averages the atoms' charges, and gives any maximum of the density on a bond between two like atoms of a non-metal or metalloid to those atoms.", "Electrons between the atoms, as in an electride, count as an atom's unless the density has a maximum there."], "values": {"mean_charges_e": {"Zr": 1.49, "Ru": -1.64, "Cu": -1.04}, "charges_of_unlike_sites_e": {"Zr1": 1.54, "Zr2": 1.44, "Zr3": 1.49, "Ru1": -1.56, "Ru2": -1.68}, "mean_basin_volumes_Å3": {"Zr": 13.6, "Ru": 22.1, "Cu": 17.6}}, "structure": {"cell": {"a": 3.247, "b": 4.612, "c": 9.253}, "sites": [["Zr", "1a", 0, 0, 0], ["Zr", "1c", 0, 0, 0.5], ["Zr", "2r", 0, 0.5, 0.2496], ["Ru", "1f", 0.5, 0.5, 0], ["Ru", "2s", 0.5, 0, 0.2492], ["Cu", "1h", 0.5, 0.5, 0.5]], "relaxed_in": "r²SCAN", "starting_structure": "a calculated one from the Alexandria database"}, "ground_state": {"method": "r²SCAN", "program": "our DFT code", "energy_above_hull_meV_per_atom": 23, "magnetic_order": "none"}, "run_times": {"this_property": ["Our DFT code, r²SCAN single point with Bader charges (8 atoms, 616 k-points): 33 s on 4 vCPUs (AMD EPYC)."]}}